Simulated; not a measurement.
{"formula": "Sc4Ru2ZnSn", "space_group": "R-3m", "property": "orbital make-up of the electronic states", "method": {"name": "r²SCAN, with Löwdin's projections of the states", "program": "our DFT code", "known_error": "In our tests on 61 crystals, our DFT code and VASP agreed within 0.05 eV on a centre and 1 point on a share nine times in ten, but another choice of orbitals often changes a share by 10 to 60% of itself, and typically moves a centre by 0.1 eV, or by 0.3 for an early metal's d and 0.7 for a metal's p."}, "notes": ["Our DFT code projects the states on free atoms' orbitals, made orthogonal by Löwdin's method, and our own script averages over energy, so counts and shares are approximate.", "A shell's centre is the mean energy of the middle 80% of its filled states, over all its element's atoms, and its marks are the means around their 10% and 90% points. Its count includes its share of the bonds, so a formally empty shell has one too.", "In our tests against measurement (in arXiv:1505.05245 and arXiv:2007.11150), r²SCAN put the d states of Zn and Cd 1.6 to 3.2 eV too high.", "Energies are from the Fermi level, and states are counted down to −12 eV, or −17 for Sc 3d, Zn 3d, Sn 5s and Sn 5p. A shell may have gaps between its marks, so its centre is a mean and needn't be a level. Weight in a distant band can pull a mark far out, and the centre too.", "Densities of states are of both spins, and are converged to about 5%, except beside narrow peaks and in dips. Those at the Fermi level are averaged over about 0.1 eV, so beside a steep edge they take in its tail.", "The rest of the states lies in shells that aren't named, such as most elements' outer s, or in no orbital, as between the atoms. Most metals' empty p shells aren't projected on, so their neighbours' counts and shares take in part of that weight.", "The d shell of Sc is wide enough to take in part of the neighbours' states, so its weight in the filled states and at the Fermi level can be too high.", "These states are calculated without spin–orbit coupling, which would split Sn 5p."], "values": {"filled_shells": {"Sc 3d": {"electrons_per_atom": 1.9, "centre_eV": -2.01, "lower_mark_eV": -4.5, "upper_mark_eV": -0.5}, "Ru 4d": {"electrons_per_atom": 7.6, "centre_eV": -2.07, "lower_mark_eV": -3.2, "upper_mark_eV": -1.2}, "Zn 3d": {"electrons_per_atom": 9.9, "centre_eV": -7.47, "lower_mark_eV": -7.5, "upper_mark_eV": -7.4}, "Sn 5s": {"electrons_per_atom": 1.4, "centre_eV": -8.26, "lower_mark_eV": -9.0, "upper_mark_eV": -4.3}, "Sn 5p": {"electrons_per_atom": 3.2, "centre_eV": -3.05, "lower_mark_eV": -4.5, "upper_mark_eV": -0.9}}, "states_at_the_fermi_level_per_eV_per_atom": 0.45, "mean_states_per_eV_per_atom_in_ranges_from_the_fermi_level": {"−1.5 to 0 eV": 0.54, "−0.3 to 0 eV": 0.47, "0 to 0.3 eV": 0.5, "0 to 1.5 eV": 0.79}, "shares_at_the_fermi_level_percent": {"Sc 3d": 52, "Ru 4d": 23, "Sn 5p": 4, "Sn 5s": 1, "the rest": 20}, "states_at_the_fermi_level_per_eV_per_atom_of_its_element": {"Sc 3d": 0.47, "Ru 4d": 0.41, "Zn 3d": 0.011, "Sn 5s": 0.045, "Sn 5p": 0.13}}, "structure": {"cell": {"a": 4.669, "c": 23.026}, "sites": [["Sc", "6c", 0, 0, 0.1198], ["Sc", "6c", 0, 0, 0.3708], ["Ru", "6c", 0, 0, 0.2496], ["Zn", "3a", 0, 0, 0], ["Sn", "3b", 0, 0, 0.5]], "relaxed_in": "r²SCAN", "starting_structure": "a calculated one from the Alexandria database"}, "ground_state": {"method": "r²SCAN", "program": "our DFT code", "energy_above_hull_meV_per_atom": 67, "magnetic_order": "none"}, "notes_on_the_results": {"notes": ["Within 1.5 eV of the Fermi level the density of states, per eV and atom and averaged over about 0.1 eV, is highest (2.03) at the upper end of that range. Within 1.5 eV of the Fermi level it is lowest (0.41) at −1.30 eV."]}, "run_times": {"this_property": ["Our DFT code, r²SCAN single point with density of states (8 atoms, 9×9×9 k-mesh, 17×17×17 k-mesh for the density of states): 30 s on 16 vCPUs (AMD EPYC)."]}}